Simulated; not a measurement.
{"formula": "Sr2HoReO6", "space_group": "Fm-3m", "property": "electric field gradients and quadrupole couplings", "method": {"name": "r²SCAN", "program": "our DFT code", "known_error": "In our tests on 74 crystals, none a known magnet or with a U, 83 quadrupole couplings lay typically 10% from the measured ones, but small ones can be far off, and in four salts with nearly degenerate d orbitals Fe's Mössbauer splittings were mostly 1.6 to 3 times too large."}, "notes": ["The gradients are for atoms at rest. Vzz is the tensor's principal value of largest size. A coupling is the size of eQVzz/h, for the isotope's tabulated quadrupole moment Q (Stone, IAEA, INDC(NDS)-0833, 2021).", "Spin–orbit coupling is left out, which can move the gradients at and beside Re. In our tests it moved some heavy elements' by next to nothing, and Bi's in Bi₂Se₃ by over half.", "The gradients are those of the magnetic state, whose order, uneven filling of the orbitals or slight distortion can give a site a gradient or an asymmetry that the structure's symmetry forbids. Where it makes a site's atoms differ, the largest is given. An NQR line leaves out the hyperfine field of that order, which would split it.", "In our tests on five metals of lanthanides with 4f in the core, each relaxed in both codes, our DFT code's and VASP's gradients at atoms other than the lanthanide and Pt differed by up to a quarter, and small ones and their asymmetries by more.", "Any hyperfine field from the 4f moments of Ho is left out.", "The remaining notes are on the crystal's structure and ground state.", "Ho is calculated as trivalent, with its 4f electrons held in the core, so their moment and levels are left out. Its PAW file is pslibrary's, regenerated with an added f projector that was set by agreement with VASP.", "Without a U, r²SCAN can turn an insulating oxide or halide with moments into a metal.", "The ground state's values with spin–orbit coupling are our DFT code's without it, plus the changes that VASP finds in r²SCAN, since our DFT code can't add it with our PAW files that hold 4f electrons in the core.", "The magnetic orders were compared without spin–orbit coupling, which is strong on Re, and can change which is lowest.", "r²SCAN can give a metal moments that are too large, or that the real one lacks, and can choose the wrong order."], "caution": "Some of these results are doubtful; see the notes after them.", "values": {"sites": {"Sr": {"Vzz_1e21_V_per_m2": 0.02}, "Ho": {"Vzz_1e21_V_per_m2": null}, "Re": {"Vzz_1e21_V_per_m2": null}, "O": {"Vzz_1e21_V_per_m2": 1.22, "asymmetry": 0.0, "Vzz_axis": "along ⟨100⟩ (along its bonds to Ho and Re)", "isotope": "17O", "quadrupole_coupling_size_MHz": 0.752, "highest_NQR_line_MHz": 0.226}}}, "structure": {"cell": {"a": 8.247}, "sites": [["Sr", "8c", 0.25, 0.25, 0.25], ["Ho", "4a", 0, 0, 0], ["Re", "4b", 0.5, 0.5, 0.5], ["O", "24e", 0.2639, 0, 0]], "relaxed_in": "r²SCAN", "starting_structure": "a calculated one from the Materials Project"}, "ground_state": {"method": "r²SCAN", "program": "our DFT code", "energy_above_hull_meV_per_atom": 52, "magnetic_order_without_4f_moments": "ferromagnetic"}, "notes_on_the_results": {"notes": ["In 10²¹ V/m², Vzz comes out as +0.02 (asymmetry 0.00) at Ho. That isn't given as a value, since the 4f electrons are frozen as a round shell, which leaves out their own gradient.", "In 10²¹ V/m², Vzz comes out as +0.17 (asymmetry 0.00) at Re. That isn't given as a value, since this run lacks the harder PAW data that we use for that element.", "Among the atoms of O, Vzz lies along 3 different directions.", "By Löwdin's projections, O's p orbital along the axis of Vzz holds 1.61 electrons, and the two across it 1.68 each on average. These counts move charge from anions to cations, so they compare only between sites with like neighbours, and to about 0.03 electron. In our tests an imbalance of under 0.2 electron followed the gradient poorly.", "At Sr, a coarser mesh of k-points may change the gradient by up to a quarter, or by 0.04 × 10²¹ V/m² where it is small.", "At Sr the asymmetry comes out as 0.00, and 87Sr's coupling and highest NQR line as 0.145 and 0.024 MHz. Only Vzz is given as a value, and it shows only that the gradient is near zero, since in a metal so small a one may be mostly the k-mesh's noise.", "The remaining notes are on the crystal's structure and ground state.", "Spin–orbit coupling takes the ground state's density of states at the Fermi level from 0.34 to 0.26 per eV per atom."]}, "run_times": {"this_property": ["Our DFT code, r²SCAN single point with electric field gradients, 2 runs (10 atoms, spin-polarised): 28 s (11×11×11 k-mesh) and 54 s (14×14×14 k-mesh) on 16 vCPUs (AMD EPYC).", "Our DFT code, r²SCAN single point (10 atoms, 600 k-points, spin-polarised): 36 s on 4 vCPUs (AMD EPYC).", "Together these used 24 vCPU-minutes."]}}